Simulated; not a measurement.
{"formula": "Fe4Pd3Pt", "space_group": "Pmma", "property": "orbital make-up of the electronic states", "method": {"name": "r²SCAN, with Löwdin's projections of the states", "program": "our DFT code", "known_error": "In our tests on 61 crystals, our DFT code and VASP agreed within 0.05 eV on a centre and 1 point on a share nine times in ten, but another choice of orbitals often changes a share by 10 to 60% of itself, and typically moves a centre by 0.1 eV, or by 0.3 for an early metal's d and 0.7 for a metal's p."}, "notes": ["Our DFT code projects the states on free atoms' orbitals, made orthogonal by Löwdin's method, and our own script averages over energy, so counts and shares are approximate.", "A shell's centre is the mean energy of the middle 80% of its filled states, over all its element's atoms, and its marks are the means around their 10% and 90% points. Its count includes its share of the bonds, so a formally empty shell has one too.", "Energies are from the Fermi level, and states are counted down to −12 eV. A shell may have gaps between its marks, so its centre is a mean and needn't be a level. Weight in a distant band can pull a mark far out, and the centre too.", "Densities of states are of both spins, and are converged to about 5%, except beside narrow peaks and in dips. Those at the Fermi level are averaged over about 0.1 eV, so beside a steep edge they take in its tail.", "The rest of the states lies in shells that aren't named, such as most elements' outer s, or in no orbital, as between the atoms. Most metals' empty p shells aren't projected on, so their neighbours' counts and shares take in part of that weight.", "These states are calculated without spin–orbit coupling, which would split Pt 5d.", "The remaining notes are on the crystal's structure and ground state.", "r²SCAN puts the magnetic metals Cr, Fe and Co too low in energy beside many of their compounds, so one that has been made can seem unstable, most of all where that element is among its competing phases.", "r²SCAN can give a metal moments that are too large, or that the real one lacks, and can choose the wrong order."], "values": {"filled_shells": {"Fe 3d": {"electrons_per_atom": 6.5, "centre_eV": -3.21, "lower_mark_eV": -5.3, "upper_mark_eV": -0.7}, "Pd 4d": {"electrons_per_atom": 9.3, "centre_eV": -3.47, "lower_mark_eV": -5.5, "upper_mark_eV": -1.5}, "Pt 5d": {"electrons_per_atom": 9.1, "centre_eV": -3.74, "lower_mark_eV": -5.8, "upper_mark_eV": -1.4}}, "states_at_the_fermi_level_per_eV_per_atom": 0.68, "mean_states_per_eV_per_atom_in_ranges_from_the_fermi_level": {"−1.5 to 0 eV": 0.84, "−0.3 to 0 eV": 0.76, "0 to 0.3 eV": 0.6, "0 to 1.5 eV": 0.82}, "shares_at_the_fermi_level_percent": {"Fe 3d": 63, "Pd 4d": 12, "Pt 5d": 4, "the rest": 21}, "states_at_the_fermi_level_per_eV_per_atom_of_its_element": {"Fe 3d": 0.86, "Pd 4d": 0.21, "Pt 5d": 0.23}}, "structure": {"cell": {"a": 8.767, "b": 5.433, "c": 4.621}, "sites": [["Fe", "4g", 0, 0.2521, 0], ["Fe", "4k", 0.25, 0.2557, 0.3464], ["Pd", "2c", 0, 0, 0.5], ["Pd", "2e", 0.25, 0, 0.8577], ["Pd", "2f", 0.25, 0.5, 0.8551], ["Pt", "2d", 0, 0.5, 0.5]], "relaxed_in": "r²SCAN", "starting_structure": "a calculated one from the Alexandria database"}, "ground_state": {"method": "r²SCAN", "program": "our DFT code", "energy_above_hull_meV_per_atom": 28, "magnetic_order": "ferromagnetic"}, "notes_on_the_results": {"notes": ["Within 1.5 eV of the Fermi level the density of states, per eV and atom and averaged over about 0.1 eV, is highest (1.54) at the lower end of that range. Within 1.5 eV of the Fermi level it is lowest (0.45) at +0.45 eV."]}, "run_times": {"this_property": ["Our DFT code, r²SCAN single point with density of states (16 atoms, 224 k-points, 1,344-point k-mesh for the density of states, spin-polarised): 2.8 min on 16 vCPUs (Intel Xeon)."]}}